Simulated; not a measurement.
{"formula": "Zr2SnC", "space_group": "P6_3/mmc", "property": "relaxed structure and ground state", "method": {"name": "revPBE", "program": "dft", "in_general": "The crystal is relaxed with density functional theory in a plane-wave PAW code, using revPBE, a GGA functional, with spin. DFT starts from a learned potential's guess (PET-MAD or PET-OMat) where that lies near the starting structure, and from the starting structure too where the guess goes far. A few collinear magnetic orders are tried wherever a moment survives, and the relaxation keeps the starting symmetry unless such an order lowers it. All this is at 0 K, for perfectly ordered crystals, without zero-point energy, spin–orbit coupling, a Hubbard U or long-range dispersion forces."}, "structure": {"cell": {"a": 3.388, "c": 14.818}, "sites": [["Zr", "4f", "1/3", "2/3", 0.5844], ["Sn", "2c", "1/3", "2/3", 0.25], ["C", "2a", 0, 0, 0]], "relaxed_in": "revPBE", "starting_structure": "a calculated one from the Materials Project", "before_relaxation": {"space_group": "P6_3/mmc", "cell": {"a": 3.377, "c": 14.655}, "sites": [["Zr", "4f", "1/3", "2/3", 0.5849], ["Sn", "2c", "1/3", "2/3", 0.25], ["C", "2a", 0, 0, 0]]}}, "values": {"volume_Å3_per_atom": 18.41, "density_g_per_cm3": 7.06, "formation_energy_eV_per_atom": -0.778, "band_gap_eV": 0.0, "magnetic_order": "none"}, "notes_on_the_results": {"notes": ["Relaxed Zr₂SnC: space group P6_3/mmc, 8 atoms in the primitive cell, 18.41 Å³ per atom, 7.06 g/cm³", "Neighbours: Zr has 3 C at 2.32 Å, 3 Sn at 3.14 Å and 9 Zr (3 at 3.18 and 6 at 3.39 Å). Sn has 6 Zr at 3.14 Å and 6 Sn at 3.39 Å [anticuboctahedron]. C has 6 Zr at 2.32 Å [CZr₆ octahedron, angles 86 to 94°].", "Formation energy: −0.778 eV per atom, from hcp Zr (space group P6_3/mmc), grey Sn (space group Fd-3m) and graphite (space group P6_3/mmc).", "Magnetism: no moments. No lower state came from starting with parallel spins.", "Band gap (revPBE): none, so it is a metal. The density of states at the Fermi level, averaged over about 0.1 eV, is 0.44 per eV per atom."]}, "run_times": {"this_calculation": ["revPBE single point, 5 runs (8 atoms): from 6 s (363 k-points, light settings) to 17 s (900 k-points) on 4 vCPUs (Intel Xeon), summing to 47 s.", "revPBE relaxation (8 atoms, 363 k-points, 5 steps): 13 s on 4 vCPUs (Intel Xeon).", "revPBE relaxation (8 atoms, 900 k-points, 4 steps): 17 s on 16 vCPUs (Intel Xeon).", "revPBE single point with band energies (8 atoms, 432 k-points, bands at 144 k-points): 23 s on 4 vCPUs (Intel Xeon).", "Together these used 10 vCPU-minutes."]}}